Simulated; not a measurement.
{"fragment": "CH3CH2O", "formula": "C2H5O", "covered_by": "dmpd*, 2 in the cell, or 1.3 a nm²", "abbreviations": {"dmpd": "2,4-dimethylpentadienyl, C7H11"}, "face": "Ru(0001)", "about": "Part of a network of reactions for the thermal atomic layer deposition of Ru on itself. The slab was cut from the crystal at rev-vdW-DF2's lattice (a = 2.711, c = 4.276 Å), and is 6.4 Å thick, with its lowest 50% of atoms held. In rev-vdW-DF2's tests of this slab with Cl, CO and an adatom, a finer k-mesh than the energies' moved an energy of adsorption by up to 0.01 eV (0.5%), a wider cell (where the site was the same) by 0.01 eV (0.6%), and more held layers by 0.07 eV (3.3%), where the percentages are of those energies' mean size.", "method": "Plane-wave PAW DFT in our DFT code. rev-vdW-DF2 made the structures and vibrations, from starts that learned potentials proposed, and r²SCAN+rVV10, optB88-vdW and RPBE are single points on those structures. optB88-vdW is close kin to rev-vdW-DF2, so their agreement shows little. RPBE has no dispersion, so it binds large fragments too weakly, to the slab and to each other. A star marks what is adsorbed. Energies are electronic, with no zero-point energy unless they say so. PET-MAD ran with D3 dispersion. The slab is Ru100, with its lowest 50 atoms held, in a cell of 1.59 nm² by 25 Å, with a dipole correction. Its k-mesh is 2×2 shifted for structures and 3×3 shifted for energies, which are extrapolated from a Gaussian smearing of 0.2 eV. Each energy had a search for lower electronic states. rev-vdW-DF2's also tested for a magnet, and the other methods have spin only where it found one. In a bond or a structure the slab's atoms are marked (s) and the layer's (l), and z is from the slab's highest atom under the layer alone. Atoms count as bonded within 1.22 times the sum of their covalent radii plus 0.1 Å, and hollows of different stacking aren't told apart. Wavenumbers are with the slab held still, so by the reduced mass the stretch of a bond to one of its atoms is too low, by up to about half where that atom is much the lighter. The layer is held still too, so the stretch of a heavy atom's bond to one of its light atoms can be several times too low. The layer's copies are spectators, and whatever the equation names is added to them. Every structure has that same count, which stay whole on the slab but are arranged anew, and its energy is taken against the layer alone, as its own search arranged it, which needn't be the lowest way. What is added can squeeze the spectators into the rest of a small cell, which can cost more than on a wide face at this coverage. Only a metal atom that is added, bare or in a complex, may bond to spectators, and not if one of its ligands is their like. Any other bond to one counts as another species, and so as another step. Whether such a layer would form, or last at a process's temperature, isn't tested here.", "the_layer_alone_in_rev-vdW-DF2": {"copies_by_their_bonds": {"C to 1 Ru (×3); C to 3 Ru (×2); H to 1 Ru": 2}}, "known_errors": ["Against 9 binding energies of H, O and small molecules on Ru, Rh and Ir, derived from measurements, the mean absolute error was 0.33 eV (29% of the mean size) in rev-vdW-DF2, 0.49 (43%) in r²SCAN+rVV10, 0.33 (29%) in optB88-vdW and 0.29 (25%) in RPBE. In rev-vdW-DF2, all of them were too strong. RPBE's error is mostly that of NH₃ and two alkanes, which it binds too weakly or not at all. In rev-vdW-DF2, 7 differences between them of over 0.2 eV (0.61 on average) were 25% off, and 100% had the right sign. So rev-vdW-DF2 missed our pass mark (0.2 eV and 25%, with differences under 50% off and 85% right in sign). Trends between faces are barely tested. No measured case had a halogen, a precursor or a large ligand, or was on Mo or a compound.", "That check is of clean faces. Among spectators only two values were checked, water's binding among O on Ru and CO's barrier to burning among O on Rh (with 0.44 of a layer, against the measured 0.5), and the mean absolute error was 0.18 eV (20% of the mean size) in rev-vdW-DF2, 0.33 (37%) in r²SCAN+rVV10, 0.18 (21%) in optB88-vdW and 0.27 (30%) in RPBE. These are too few for a pass.", "A lower arrangement may exist. A fragment that is no step's reactant has seldom had such a start.", "Of 161 random states and tops on covered faces, a search twice as long from another seed found one lower by over 0.1 eV for 29 (18%), by 1.12 eV at most, and only a higher one for 25. It found one for 1 of the 2 that had none.", "In 14 random cases with no spin in the narrower cells, VASP's r²SCAN+rVV10 gave the saddles' heights over their two ends within 0.008 eV of this program's on average (1.0% of their mean size), and 0.04 eV at worst."], "search": "The learned potential PET-MAD relaxed 73 starts, and then 32 changes to the lowest. Some were set aside, as a spectator broke up (9 starts); it broke up (1 start). Another learned potential relaxed the lowest again. DFT relaxed 4 of the proposed structures.", "reaction": "2 CH4(g) + H2O(g) → CH3CH2O* + 2.5 H2(g)", "its_energy_eV": {"covered": {"rev-vdW-DF2": 0.88, "r²SCAN+rVV10": 0.91, "optB88-vdW": 0.77, "RPBE": 2.11, "range": "1.34 eV, 115% of their mean size (0.14 eV without RPBE)", "signs": "agree"}, "clean": {"rev-vdW-DF2": 0.7, "r²SCAN+rVV10": 0.72, "optB88-vdW": 0.62, "RPBE": 1.83}}, "rise_from_the_clean_face_eV": {"rev-vdW-DF2": 0.18, "r²SCAN+rVV10": 0.19, "optB88-vdW": 0.15, "RPBE": 0.28, "range": "0.13 eV, 65% of their mean size (0.04 eV without RPBE)", "signs": "agree"}, "in_rev-vdW-DF2": {"bonded": "O to 3 Ru", "bonded_on_the_clean_face": "O to 3 Ru", "bonds_to_the_slab_Å": {"O8–Ru(s)": [2.15, 2.16, 2.2]}, "own_bonds_Å": {"C1–H2": 1.1, "C1–H3": 1.1, "C1–H4": 1.1, "C1–C5": 1.51, "C5–H6": 1.1, "C5–H7": 1.11, "C5–O8": 1.44}, "bader_charge_e": -0.51, "bader_charges_e": {"C1": 0.01, "H2": 0.0, "H3": 0.01, "H4": -0.0, "C5": 0.48, "H6": 0.01, "H7": 0.0, "O8": -1.03}, "work_function_eV": {"the_layer_alone": 3.85, "with_it": 3.61}, "wavenumbers_cm-1": "58 87 104 182 223 288 323 479 792 855 996 1071 1118 1246 1320 1348 1418 1425 1442 2894 2922 2939 2996 3001", "to_the_nearest_spectators_Å": ["C5–H(l) 2.75", "H7–H(l) 3.03"], "structure_Å": "C1 0.00 0.00 3.26; H2 0.03 1.03 2.87; H3 -0.91 -0.49 2.87; H4 -0.05 0.03 4.36; C5 1.24 -0.76 2.82; H6 1.21 -1.80 3.20; H7 2.16 -0.27 3.19; O8 1.34 -0.82 1.39; Ru(s) 0.02 -1.62 -0.11; Ru(s) 2.74 -1.59 -0.12; Ru(s) 1.38 0.72 -0.12; H(l) 3.50 -2.33 2.78; H(l) 4.52 1.23 2.04"}, "notes": ["Some of the clean face's values are from a cell of another width."], "run_times": ["a search for a fragment's layers with the learned potential PET-MAD (244 atoms): 5,777 s on 16 vCPUs (AMD EPYC).", "anneals by molecular dynamics, and relaxations with a learned potential, and not DFT (136 atoms): 109 s on one shared H100.", "relaxations with a learned potential, and not DFT, 2 runs (136 to 144 atoms): 1 to 3 s each on one shared H100.", "rev-vdW-DF2 relaxation of a slab in our DFT code, 8 runs (136 to 144 atoms): 248 to 604 s each on 16 vCPUs (AMD EPYC).", "rev-vdW-DF2 single point on a slab in our DFT code, with a search for lower electronic states, 4 runs (136 to 144 atoms): 92 to 1,079 s each on 16 vCPUs (AMD EPYC, Intel Xeon).", "a search for a fragment's poses with the learned potential PET-MAD (108 atoms): 538 s on 16 vCPUs (AMD EPYC).", "a search for a fragment's poses among spectators with the learned potential PET-MAD (144 atoms): 643 s on 16 vCPUs (Intel Xeon).", "r²SCAN+rVV10 single point on a slab in our DFT code, with a search for lower electronic states, 2 runs (136 to 144 atoms): 489 to 1,321 s each on 16 vCPUs (AMD EPYC, Intel Xeon).", "optB88-vdW single point on a slab in our DFT code, with a search for lower electronic states, 2 runs (136 to 144 atoms): 145 to 184 s each on 16 vCPUs (AMD EPYC, Intel Xeon).", "RPBE single point on a slab in our DFT code, with a search for lower electronic states, 2 runs (136 to 144 atoms): 117 to 215 s each on 16 vCPUs (AMD EPYC, Intel Xeon).", "rev-vdW-DF2 force constants of an adsorbate by finite differences in our DFT code, 2 runs (144 atoms): 1,205 to 1,501 s each on 16 vCPUs (AMD EPYC)."]}